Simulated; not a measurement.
{"formula": "Cs2CdCrS4", "space_group": "Fddd", "property": "effective masses", "method": {"name": "r²SCAN+rVV10 without spin–orbit coupling or phonons, as the bare bands' conductivity masses, averaged over each edge's carriers at 300 K", "program": "The DFT code and BoltzTraP2 26.3.1"}, "notes": ["A carrier's mass is the harmonic mean over directions.", "The distance to the next band is the least at one k-point, among the states within 0.1 eV of the edge.", "The masses are averaged over magnetic domains.", "The moments are held in their order, which a real crystal may have lost at 300 K. Another order, even of nearly the same energy, can halve or double a heavy mass.", "The remaining notes are on the crystal's structure and ground state.", "Without a U, the gap in r²SCAN+rVV10 of a compound with moments on an open d shell can be several times too narrow.", "r²SCAN+rVV10 can choose the wrong magnetic order, or give one to a crystal that really has none."], "caution": "Some of these results are doubtful; see the notes after them.", "values": {"electron_mass_mₑ": 3.2, "electron_masses_by_direction_mₑ": {"along b": 1.5, "along a": 5.3, "along c": 19}, "electron_density_of_states_mass_mₑ": 5.2, "effective_density_of_conduction_states_at_300_K_per_cm3": 2.9e+20, "distance_to_the_next_conduction_band_of_its_spin_eV": 0.0, "hole_mass_mₑ": 13, "hole_masses_by_direction_mₑ": {"along b": 6.1, "along a": 24, "along c": 43}, "hole_density_of_states_mass_mₑ": 7.3, "effective_density_of_valence_states_at_300_K_per_cm3": 5e+20, "distance_to_the_next_valence_band_of_its_spin_eV": 0.0}, "structure": {"origin_choice": 2, "cell": {"a": 5.992, "b": 13.643, "c": 24.238}, "sites": [["Cs", "16g", 0.125, 0.125, 0.3014], ["Cd", "8a", 0.125, 0.125, 0.125], ["Cr", "8b", 0.125, 0.125, 0.625], ["S", "32h", 0.0854, 0.2807, 0.8227]], "relaxed_in": "r²SCAN+rVV10", "starting_structure": "a calculated one from the Alexandria database"}, "ground_state": {"method": "r²SCAN+rVV10", "program": "dft", "energy_above_hull_meV_per_atom": 77, "magnetic_order": "antiferromagnetic"}, "notes_on_the_results": {"notes": ["The gap of these bands, 1.29 eV, is well under HSE06's, 2.38, but HSE06 can overstate the gaps of such compounds, so either may be the nearer.", "The magnetic cell is twice as large as the crystal's primitive cell. That folds the bands, so the next band can be the same one, brought from another wavevector."], "on_the_method": {"known_error": "We have no test on magnets or on bands as narrow as its electrons' and holes', whose masses depend strongly on the functional, and whose real carriers often hop as small polarons."}}, "run_times": {"this_property": ["r²SCAN+rVV10 single point with band energies, 6 runs (32 atoms, 60 k-points, spin-polarised): from 80 s (bands at 1 k-point) to 7.8 min (bands at 320 k-points) on 16 vCPUs (Intel Xeon), summing to 33 min.", "BoltzTraP2, band interpolation and Boltzmann transport (32 atoms, 20 bands, 447 irreducible k-points): 6 s on 4 vCPUs (AMD EPYC).", "Together these used 8.7 vCPU-hours."]}}